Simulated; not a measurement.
{"formula": "LiScSe2", "space_group": "R-3m", "property": "lattice thermal conductivity", "of": {"temperature_K": 300}, "method": {"name": "the phonons' Boltzmann equation with three-phonon, four-phonon and isotope scattering, and wave-like tunnelling between branches, on forces from r²SCAN", "program": "Our DFT code, phono3py 4.13 and FourPhonon 1.3, with our own scripts for the force constants", "known_error": "In our tests near 300 K, some in PBEsol, crystals that were too anharmonic for this method or had imaginary modes came out at 0.3 to 4 times the measured value."}, "notes": ["The crystal is taken as perfectly ordered, and any mixing of its elements on one kind of site, as in a solid solution, would usually lower the conductivity, and greatly if their masses differ widely.", "Wavevectors q are in the reciprocal axes of the conventional cell.", "The remaining notes are on the crystal's structure and ground state.", "The gap in r²SCAN is typically 20 to 30% too narrow, by our tests."], "caution": "Some of these results are doubtful; see the notes after them.", "values": {"conductivity_W_per_m_K": null}, "structure": {"cell": {"a": 3.859, "c": 19.197}, "sites": [["Li", "3a", 0, 0, 0], ["Sc", "3b", 0, 0, 0.5], ["Se", "6c", 0, 0, 0.247]], "relaxed_in": "r²SCAN", "starting_structure": "a calculated one, made by putting other elements into a structure from the Materials Project or the Crystallography Open Database and relaxing it with the learned potential PET-OMat"}, "ground_state": {"method": "r²SCAN", "program": "our DFT code", "energy_above_hull_meV_per_atom": 0, "magnetic_order": "none"}, "notes_on_the_results": {"notes": ["The conductivity isn't settled, since at 300 K the calculated widths of its phonons are on average 9.9% of their frequencies, and we trust this perturbation theory only up to 8%. Without four-phonon scattering, whose calculated rates are unsure once they are so high, the mean width would be 2.1%. The fitted force constants give no imaginary phonon.", "The solution itself came to 3.57 W/(m K), as a mean over directions. That and the figures below may be far off, and count as no values. In our tests, crystals that were too anharmonic mostly came out at 0.4 to 0.9 times their measured conductivities, but CuI at 4 times. The force constants were fitted to the forces in 108 randomly displaced supercells, with Born charges found by perturbation theory in our DFT code with r²SCAN.", "By direction, the solution came to 4.56 W/(m K) in the plane of a and b, and 1.60 along c.", "The heat capacity is 1.89 MJ/(m³ K). In displacements as large as classical thermal motion's, the cubic forces are 21% of the harmonic ones. The strongest bonds set that figure, which says little of a loosely held atom. Over all the modes, most of which carry little heat, the phonons' widths are on average 9.9% of their frequencies, and would be 2.1% without four-phonon scattering. Four-phonon collisions make 14% of the scattering of those that carry the heat.", "Half of the heat is carried by phonons below 80 cm⁻¹, and nine tenths below 140, in a spectrum that reaches 336. Half is carried by free paths of over 12 nm, in modes that hold 4.1% of the heat capacity. Half is carried by phonons that are faster than 2.4 km/s, and half by those that live longer than 5.3 ps. These medians follow whichever modes still carry the heat, so more scattering can raise them. Those figures are of the mean over directions. In the worst one, half of the heat is carried by modes that hold 0.37% of the heat capacity, and the carriers' velocities have a median component that way of 1.8 km/s, and their lifetimes a median of 9.1 ps. In the best, those are 2.7%, 1.9 km/s and 5.2 ps.", "By frequency, in steps of 25 cm⁻¹ from zero, the shares of the heat are 8, 17, 21, 25, 16, 6, 1, 0, 1 and 1%, with 4% above 250. By branch, counted from the lowest at each wavevector, the first 6 carry 18, 39, 31, 2, 4 and 1%, and the other 6 together 6%.", "These are the 8 modes with the largest shares of the heat on this mesh of 3,249 wavevectors, each with its number of equivalent wavevectors, its frequency, speed and lifetime, and their joint share: branch 3 at q = (1/19, 0, 0), ×6, 27 cm⁻¹, 5.2 km/s, 32 ps, 3.8%; branch 2 at q = (1/19, 0, 1/3), ×6, 22 cm⁻¹, 2.8 km/s, 71 ps, 2.4%; branch 2 at q = (0, 1/19, 1/3), ×6, 23 cm⁻¹, 2.8 km/s, 38 ps, 1.3%; branch 2 at q = (1/19, 0, 0), ×6, 17 cm⁻¹, 3.1 km/s, 30 ps, 1.3%; branch 3 at q = (0, 0, 1/3), ×2, 25 cm⁻¹, 4.2 km/s, 36 ps, 1.2%; branch 3 at q = (2/19, 1/19, 0), ×12, 69 cm⁻¹, 4.5 km/s, 8.9 ps, 1.1%; branch 2 at q = (2/19, 0, 1/3), ×6, 35 cm⁻¹, 2.8 km/s, 43 ps, 1.1%; branch 3 at q = (1/19, 1/19, 0), ×6, 47 cm⁻¹, 4.9 km/s, 13 ps, 1.1%. The modes nearest Γ also stand for the longer waves that the mesh misses, so their shares, and those of the lowest frequencies, depend on the mesh.", "It would be 20% higher without four-phonon scattering, 2% higher with one isotope of each element, and the same by relaxation times. Tunnelling between modes gives 5% of it, or 0.18 W/(m K), which is left out of the shares of the heat above. Our own correction for the longest sound waves, which phono3py's mesh samples poorly, gives 5% of the conductivity. In grains of 100 nm, whose walls scatter every phonon, it is 2.93 W/(m K), or 82% as much. That includes 0.18 W/(m K) of tunnelling, which was calculated again with the walls' scattering added to the modes' widths. Of the heat in those grains, tunnelling aside, half is carried below 86 cm⁻¹ and nine tenths below 146, and the lowest three branches carry 84%. With tunnelling, the conductivity within such a grain is 3.81 W/(m K) along a, 3.81 along b and 1.18 along c. Tunnelling isn't calculated again for the mean values without four-phonon scattering and with one isotope of each element, but is held at 0.18 W/(m K).", "By the fitted force constants, the lowest optical mode at Γ is 129 cm⁻¹, moving the atoms mostly perpendicular to c, with 100% of its kinetic energy on Se; and the lowest mode of the waves that double the cell, at q = (0, 0, 3/2), is 42 cm⁻¹, moving the atoms mostly perpendicular to c, with 76% of its kinetic energy on Se and 24% on Sc. A mode can be low because its atoms are heavy, so these shares needn't show which atom is held most loosely.", "At 300 K its phonons are strongly damped. Heat then also shifts their frequencies, which is left out, and can change the value by a third or more.", "A separate calculation of its harmonic spectrum, by frozen waves, found no imaginary mode at its own wavevectors.", "The remaining notes are on the crystal's structure and ground state.", "An estimate puts this formula's other structure higher. It rests on a stored DFT result in VASP's r²SCAN+rVV10, shifted by a fit to the scale of our DFT code's r²SCAN. Only the shift depends on a structure that a learned potential relaxed."]}, "run_times": {"this_property": ["Drawing of randomly displaced supercells: 1 s on 4 vCPUs (AMD EPYC).", "Our DFT code, r²SCAN single point, 16 runs: from 5 s to 16 s (both of those: 32 atoms, 18 k-points) on 16 vCPUs, summing to 2.3 min.", "Our DFT code, r²SCAN single point, 96 runs: from 7 s (20 atoms, 15 k-points) to 37 s (24 atoms, 18 k-points) on 4 vCPUs, summing to 30 min.", "Our DFT code, r²SCAN DFPT permittivity and Born charges with their ground state (4 atoms, 196 k-points, further k-points of its own for the field's response): 20 s on 4 vCPUs (Intel Xeon).", "phono3py and FourPhonon, phonon Boltzmann transport with three-phonon scattering and randomly sampled four-phonon processes, after a fit of force constants to given forces (4 atoms, 3,249 three-phonon q-points): 2.1 min on 16 vCPUs (AMD EPYC).", "Together these used 3.2 vCPU-hours."]}}